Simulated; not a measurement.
{"formula": "LaGaO3", "space_group": "R-3c", "property": "band gap under pressure", "method": {"name": "r²SCAN, from cells of slightly less and more volume with the shape and atoms relaxed, at 0 K", "program": "dft", "known_error": "In our tests of r²SCAN on nine mostly stiff crystals without moments, the gap's dE/d ln V was on average 1.0 eV from the measured one and its dE/dP 7 meV per GPa, though a soft crystal's error per GPa can be many times that."}, "notes": ["The remaining notes are on the crystal's structure and ground state.", "The gap in r²SCAN is typically 20 to 30% too narrow, by our tests."], "caution": "Some of these results are doubtful; see the notes after them.", "structure": {"cell": {"a": 5.531, "c": 13.351}, "sites": [["La", "6a", 0, 0, 0.25], ["Ga", "6b", 0, 0, 0], ["O", "18e", 0.4389, 0, 0.25]], "relaxed_in": "r²SCAN", "starting_structure": "a calculated one from the Materials Project"}, "values": {"gap_slope_with_pressure_meV_per_GPa": 61.4, "gap_slope_with_log_volume_eV": -11.5, "least_direct_gap_slope_with_log_volume_eV": -12.1, "hydrostatic_bulk_modulus_GPa": 187}, "measured": ["Measured on LaGaO3 (Pnma): bulk modulus 165 GPa (second-order Birch-Murnaghan fit to published V-P data)."], "ground_state": {"method": "r²SCAN", "program": "dft", "energy_above_hull_meV_per_atom": 0, "band_gap_eV": 4.44, "magnetic_order": "none"}, "notes_on_the_results": {"notes": ["With 2% less and more volume (steps of 0.02 in ln V), and the shape and atoms relaxed, the pressure changes by +3.92 and −3.58 GPa, which is a bulk modulus of 187 GPa. Each 1% of volume changes a by 0.32% and c by 0.35%.", "The r²SCAN gap changes by +233 meV when squeezed and by −227 meV when stretched, so dE/d ln V is −11.52 eV and dE/dP is 61.4 meV per GPa.", "The least direct gap changes by +244 meV when squeezed and by −238 meV when stretched, so its dE/d ln V is −12.06 eV and its dE/dP is 64.3 meV per GPa.", "Its elastic constants didn't settle whether the structure is mechanically stable, and these results are for it with its symmetry kept."]}, "run_times": {"this_property": ["r²SCAN relaxation in a fixed cell, 5 runs (10 atoms, 7×7×7 k-mesh): from 3 s (1 step) to 8 s (3 steps) on 16 vCPUs, summing to 27 s.", "r²SCAN single point with band energies, 3 runs (10 atoms, bands at 41 k-points): from 6 s (4×4×4 k-mesh) to 7 s (80 k-points) on 4 vCPUs (Intel Xeon), summing to 20 s.", "Together these used 8.5 vCPU-minutes."]}}